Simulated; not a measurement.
{"formula": "CrRu3Ga2", "space_group": "P4/mmm", "property": "Bader charges", "method": {"name": "r²SCAN, with Bader's analysis of the density", "program": "our DFT code", "known_error": "In our tests on over 100 crystals, our DFT code's and VASP's mean charges of an element differed by 0.01 e in the median, and by about 0.3 e at most, in perchlorates, where our DFT code's match a calculation with all the electrons."}, "notes": ["Sites are numbered by element in the order of the structure's list, and are given only where an element's atoms differ by 0.05 e or more.", "A Bader charge is not an oxidation state: in a salt it's usually smaller, and in an alloy it also counts how the atoms share the space.", "Our own script averages the atoms' charges, and gives any maximum of the density on a bond between two like atoms of a non-metal or metalloid to those atoms.", "Electrons between the atoms, as in an electride, count as an atom's unless the density has a maximum there.", "The remaining notes are on the crystal's structure and ground state.", "r²SCAN puts the magnetic metals Cr, Fe and Co too low in energy beside many of their compounds, so one that has been made can seem unstable, most of all where that element is among its competing phases.", "r²SCAN can give a metal moments that are too large, or that the real one lacks, and can choose the wrong order."], "structure": {"cell": {"a": 2.975, "c": 9.039}, "sites": [["Cr", "1a", 0, 0, 0], ["Ru", "1d", 0.5, 0.5, 0.5], ["Ru", "2h", 0.5, 0.5, 0.1644], ["Ga", "2g", 0, 0, 0.3348]], "relaxed_in": "r²SCAN", "starting_structure": "a calculated one from the Alexandria database"}, "values": {"mean_charges_e": {"Cr": 0.9, "Ru": -0.65, "Ga": 0.53}, "charges_of_unlike_sites_e": {"Ru1": -0.59, "Ru2": -0.68}, "mean_basin_volumes_Å3": {"Cr": 9.6, "Ru": 16.3, "Ga": 10.8}}, "ground_state": {"method": "r²SCAN", "program": "our DFT code", "energy_above_hull_meV_per_atom": 24, "magnetic_order": "ferromagnetic"}, "run_times": {"this_property": ["Our DFT code, r²SCAN single point with Bader charges (6 atoms, 1,152 k-points, spin-polarised): 42 s on 4 vCPUs (AMD EPYC)."]}}